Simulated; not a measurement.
{"formula": "Li15Pd4", "space_group": "I-43d", "property": "electric field gradients and quadrupole couplings", "method": {"name": "r²SCAN", "program": "our DFT code", "known_error": "In our tests on 74 crystals, 83 quadrupole couplings of various elements lay typically 10% from the measured ones, and within 25% four times in five, though small ones can be far off."}, "notes": ["The gradients are for atoms at rest. Vzz is the tensor's principal value of largest size. A coupling is the size of eQVzz/h, for the isotope's tabulated quadrupole moment Q (Stone, IAEA, INDC(NDS)-0833, 2021). A site's number counts its element's sites in the structure's order.", "The gradient at Pd is what is left of large parts that cancel. In our repeats of gradients over 0.3 × 10²¹ V/m² that passed our other checks, our DFT code's and VASP's sizes differed by over a quarter at 3 of 36 sites of Pd and 12 of 55 of Pt."], "caution": "Some of these results are doubtful; see the notes after them.", "structure": {"cell": {"a": 10.6}, "sites": [["Li", "12a", 0.375, 0, 0.25], ["Li", "48e", 0.0398, 0.38, 0.1545], ["Pd", "16c", 0.2049, 0.2049, 0.2049]], "relaxed_in": "r²SCAN", "starting_structure": "a calculated one from the Materials Project"}, "values": {"sites": {"Li1": {"Vzz_1e21_V_per_m2": -0.01}, "Li2": {"Vzz_1e21_V_per_m2": 0.09, "asymmetry": 0.53, "Vzz_axis": "at 85° to its shortest bond (to Pd)", "isotope": "7Li", "quadrupole_coupling_size_MHz": 0.09, "highest_NQR_line_MHz": 0.047}, "Pd": {"Vzz_1e21_V_per_m2": -0.68, "asymmetry": 0.0, "isotope": "105Pd", "quadrupole_coupling_size_MHz": 10.8, "highest_NQR_line_MHz": 3.25}}}, "ground_state": {"method": "r²SCAN", "program": "our DFT code", "energy_above_hull_meV_per_atom": 0, "magnetic_order": "none"}, "notes_on_the_results": {"notes": ["At Pd, a coarser mesh of k-points may change the gradient by up to a quarter, or by 0.04 × 10²¹ V/m² where it is small.", "At Li1 the asymmetry comes out as 0.00, with Vzz along ⟨100⟩, and 7Li's coupling and highest NQR line as 0.013 and 0.007 MHz. Only Vzz is given as a value, and it shows only that the gradient is near zero, since in a metal so small a one may be mostly the k-mesh's noise."]}, "run_times": {"this_property": ["Our DFT code, r²SCAN single point with electric field gradients, 2 runs (38 atoms): 12 s (5×5×5 k-mesh) and 16 s (6×6×6 k-mesh) on 16 vCPUs (AMD EPYC)."]}}